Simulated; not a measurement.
{"formula": "LaMgPd", "space_group": "Pmma", "property": "plasma frequency and Fermi velocity", "method": {"name": "r²SCAN", "program": "The DFT code and BoltzTraP2 26.3.1", "known_error": "In our tests on 28 metals, its plasma frequencies missed the measured ones by 13% in the median and were mostly too high, most of all in the magnets Fe and FeSn, at 1.7 and 2.6 times the measured."}, "notes": ["BoltzTraP2 interpolated the bands from 1485 irreducible k-points. The sums over the Fermi surface are at 300 K, without spin–orbit coupling. The plasma frequency is Drude's, unscreened. All electrons are taken to have one mean free path λ, which isn't calculated. Correlations that make electrons heavier are left out."], "values": {"plasma_frequency_eV": 2.65, "rms_fermi_velocity_1e5_m_per_s": 3.15, "resistivity_times_mean_free_path_1e-16_ohm_m2": 23.5, "lowest_plasma_frequency_eV": 2.34, "highest_plasma_frequency_eV": 3.03, "resistivity_times_mean_free_path_along_best_axis_1e-16_ohm_m2": 18.4, "resistivity_times_mean_free_path_along_worst_axis_1e-16_ohm_m2": 28.8}, "structure": {"cell": {"a": 13.866, "b": 4.078, "c": 7.787}, "sites": [["La", "2e", 0.25, 0, 0.1285], ["La", "4i", 0.0403, 0, 0.7623], ["Mg", "2f", 0.25, 0.5, 0.775], ["Mg", "4j", 0.1326, 0.5, 0.4288], ["Pd", "2e", 0.25, 0, 0.5441], ["Pd", "4j", 0.0993, 0.5, 0.0511]], "relaxed_in": "r²SCAN", "starting_structure": "a calculated one from the Alexandria database"}, "ground_state": {"method": "r²SCAN", "program": "dft", "energy_above_hull_meV_per_atom": 23, "magnetic_order": "none"}, "notes_on_the_results": {"notes": ["The plasma frequency is 3.03 eV along b, 2.53 along a and 2.34 along c, with a root mean square of 2.65. On their own k-mesh, these sums have 0.66 states per eV and atom at the Fermi level.", "The resistivity times λ is 18.4 × 10⁻¹⁶ Ω m² along b, 25.8 along a and 28.8 along c, with a harmonic mean of 23.5.", "The remaining notes are on the crystal's structure and ground state.", "The crystal lies 23 meV per atom above another structure of this formula, one from the Materials Project in space group P-62m."]}, "run_times": {"this_property": ["r²SCAN single point with band energies, 10 runs (18 atoms, 112 k-points): from 31 s (bands at 42 k-points) to 3.2 min (bands at 600 k-points) on 16 vCPUs (Intel Xeon), summing to 16 min.", "BoltzTraP2, band interpolation and Boltzmann transport, 5 runs (18 atoms, 13 bands): from 2 s (42 irreducible k-points) to 11 s (1,485 irreducible k-points) on 4 vCPUs (AMD EPYC), summing to 20 s.", "Together these used 4.3 vCPU-hours."]}}